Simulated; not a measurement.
{"formula": "LaNb7O12", "space_group": "P2_1/c", "property": "point defect", "of": {"defect": "Cl on O's site", "site": ["O", "2a", 0, 0, 0]}, "method": {"name": "HSE06 supercell at one k-point, with the atoms held where r²SCAN left them after a search in PBEsol, and corrected for its size", "program": "VASP 6.6.1, with our DFT code for the band gap and the permittivities, and pydefect 0.10.1 for the correction", "known_error": "Twenty donors' levels were 0.13 eV from measured ones on average, but the eight deeper than 0.1 eV were 0.3 off and the worst 1.2."}, "notes": ["Only the nearest neighbours are listed, so longer bonds may be left out."], "caution": "Some of these results are doubtful; see the notes after them.", "structure": {"cell": {"a": 10.797, "b": 9.226, "c": 10.341, "beta": 104.35}, "sites": [["La", "4e", 0.3335, 0.017, 0.0508], ["Nb", "4e", -0.0001, 0.1146, 0.8398], ["Nb", "4e", 0.1489, 0.6273, 0.9613], ["Nb", "4e", 0.1553, 0.1254, 0.6176], ["Nb", "4e", 0.2799, 0.1159, 0.4075], ["Nb", "4e", 0.2824, 0.6235, 0.2324], ["Nb", "4e", 0.4118, 0.6343, 0.0319], ["Nb", "4e", 0.419, 0.1192, 0.6846], ["O", "2a", 0, 0, 0], ["O", "2c", 0, 0, 0.5], ["O", "4e", 0.0043, 0.2323, 0.6839], ["O", "4e", 0.1363, 0.741, 0.621], ["O", "4e", 0.1388, 0.5056, 0.7839], ["O", "4e", 0.1508, 0.0089, 0.7937], ["O", "4e", 0.1508, 0.236, 0.9541], ["O", "4e", 0.2809, 0.7291, 0.4208], ["O", "4e", 0.2912, 0.2313, 0.2206], ["O", "4e", 0.4139, 0.7304, 0.6873], ["O", "4e", 0.4238, 0.2491, 0.0186], ["O", "4e", 0.4292, 0.502, 0.3562], ["O", "4e", 0.4309, 0.5007, 0.8621]], "relaxed_in": "r²SCAN", "starting_structure": "a calculated one from the Materials Project"}, "values": {"host_band_gap_eV": 1.21, "stable_charges": [1, 0], "further_charges_may_be_stable": true, "transition_levels": [{"charges": "+1/0", "above_valence_band_eV": null, "below_conduction_band_eV": null}]}, "ground_state": {"method": "r²SCAN", "program": "our DFT code", "energy_above_hull_meV_per_atom": 0, "magnetic_order": "none"}, "notes_on_the_results": {"notes": ["Charges from +1 to −1 were calculated, in a supercell of 80 atoms whose images lie 9.2 Å apart. There, at one mean-value k-point, away from Γ, VASP relaxed nine defect structures with PBEsol, and then, with r²SCAN, the best at each charge that the defect held. A relaxation stops, often at its first step in the second functional, once it is predicted to gain under 4 meV more in the first or 8 meV in the second, and that gain is counted. One that runs out of steps may have up to 50 meV left. The size correction (after Kumagai and Oba) uses a static permittivity of 24 to 39 by axis. Of three sites it is on the one that is lowest at a charge of +1, by 0.76 and 2.31 eV in PBEsol. Its other charges were started only there, and on another site its levels may differ. Of the 13 sites that O has, only three were calculated.", "VASP then ran HSE06 on two of the defect's structures and on the perfect cell, with the atoms held. Those are the states that were stable in r²SCAN or might become so, and the hybrid hasn't tested any other charge. The valence-band top is the perfect cell's highest level, moved by r²SCAN's step from its k-point to the true top, and the gap of 1.2 eV is HSE06's by our DFT code.", "A carrier is widely spread in the hybrid. In so small a cell its exchange with itself and the size correction then make its level too deep, so that isn't settled.", "As the Fermi level rises through the gap, the defect's charge goes from +1 to 0. (+1/0) isn't settled, and came out 0.96 eV above the valence-band top and 0.25 eV below the conduction-band bottom. No negative state was found to be stable in the gap.", "Counting from the valence-band top, the study from r²SCAN's energies, in the same gap, has (+1/0) not settled.", "At a charge of +1, it has 2 Nb at 2.39 Å and 4 O at 2.87 Å, where O had 2 Nb at 1.96 Å and 4 O at 2.79 to 2.83 Å. At a charge of 0, with one unpaired electron and 51% of the atoms' spin on four Nb, it has 2 Nb at 2.39 Å and 4 O at 2.86 to 2.88 Å, where O had 2 Nb at 1.96 Å and 4 O at 2.79 to 2.83 Å.", "At a charge of 0 a carrier has a wide orbital, which in so small a cell gains up to 0.13 eV too much by exchange with itself, so it may be bound that much less.", "Not every starting structure settled in the search for a distortion that traps an electron at a charge of +1, so a lower state at a charge of 0 may have been missed. At a charge of −1 the extra electrons spread widely from each of the search's usual starting structures that settled in PBEsol, whose conduction band lies too low. So three distorted starting structures were relaxed again at a k-point where that band lies 0.13 eV higher. None gave a settled structure with those electrons localised in the gap. A DX centre isn't ruled out.", "The remaining notes are on the crystal's structure and ground state.", "At its size, the gap in r²SCAN is typically 20 to 40% too narrow, by our tests, and can be under half the real one."]}, "run_times": {"this_property": ["Our DFT code, r²SCAN single point (80 atoms, 12 k-points): 94 s on 4 vCPUs (Intel Xeon Platinum 8488C).", "Our DFT code, HSE06 single point (80 atoms, 6 k-points): 5.6 min on 32 vCPUs (AMD EPYC).", "Our DFT code, r²SCAN single point with band energies (80 atoms, 24 k-points, bands at 4 k-points): 76 s on 4 vCPUs (Intel Xeon 6975P-C).", "Our DFT code, r²SCAN DFPT Γ-point phonons, permittivity and Born charges with their ground state (80 atoms, 36 k-points, further k-points of its own for the field's response): 46 s on one H100 GPU.", "pydefect, finite-size charge corrections, 9 runs: 2 to 3 s each on 4 vCPUs, summing to 19 s.", "Its runs, timed or not, include those on the perfect crystal, and the semilocal search for the defect's structures."]}}